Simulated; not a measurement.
{"formula": "BaPbGeO4", "space_group": "P2_12_12_1", "property": "relaxed structure and formation energy", "method": {"name": "r²SCAN", "program": "dft", "known_error": "On oxides and halides in our tests, it missed measured formation enthalpies by 0.07 eV per atom and volumes by 1% on average. Its competing phases and elements may have used one too. Put on one zero, their energies agreed within 0.13 meV per atom in nine of ten, but about one magnetic run in fifty ended in another state."}, "notes": ["A learned potential took the relaxation's first steps, and DFT finished it. No distortion of lower symmetry was looked for, except any that an order of spins or orbitals brings, so the crystal may be unstable against one.", "The values with spin–orbit coupling rest on a further run, with no atom moved. All the others leave it out. In our tests on four compounds of Pb, formation energies lay 0.12 eV per atom below measured enthalpies on average without the coupling, and 0.03 below with it.", "The hull is built from a list of measured and predicted phases of these elements, in the same method. Most of those were relaxed by a learned potential and then loosely by DFT, which in a few left the potential's cell as it was.", "Without spin–orbit coupling, which lowers free atoms of Tl, Pb, Bi and Po, the cohesive energy is too high.", "A label such as O1 counts that element's sites, in the structure's order.", "The formation energy is relative to bcc Ba, fcc Pb, diamond Ge and O₂ molecules.", "Our list of phases has no other structure of this formula, so none was compared.", "The gap in r²SCAN is typically 20 to 30% too narrow, by our tests.", "With spin–orbit coupling a gap in r²SCAN is usually too narrow, so it needn't be nearer the real one than the gap without."], "values": {"formation_energy_eV_per_atom": -2.146, "energy_above_hull_meV_per_atom": 0, "cohesive_energy_eV_per_atom": 5.02, "band_gap_eV": 3.95, "gap_is_direct": false, "least_direct_gap_eV": 4.02, "density_g_per_cm3": 6.53, "volume_Å3_per_atom": 17.47, "magnetic_order": "none", "formation_energy_with_spin_orbit_eV_per_atom": -2.108, "band_gap_with_spin_orbit_eV": 3.63, "least_direct_gap_with_spin_orbit_eV": 3.64, "dimensions_of_bonding": 3, "is_polar": false, "nearest_neighbours_Å": {"Ge–O": 1.74, "Pb–O": 2.25, "Ba–O": 2.63}, "neighbours": {"Ba": "8 O at 2.63 to 2.92 Å", "Pb": "3 O (1 at 2.25 and 2 at 2.31 Å) [PbO₃ trigonal pyramid]", "Ge": "4 O (1 at 1.74, 2 at 1.77 and 1 at 1.78 Å) [GeO₄ tetrahedron, angles 106 to 118°]", "O1, O2 and O3": "1 Ge at 1.77 to 1.78 Å, 1 Pb at 2.25 to 2.31 Å (Ge–O–Pb 107 to 153°) and 2 Ba at 2.70 to 2.92 Å", "O4": "1 Ge at 1.74 Å and 2 Ba at 2.63 and 2.76 Å"}, "shortest_distances_of_other_pairs_Å": {"Pb–Ge": 3.3, "Ba–Ge": 3.5, "Ba–Pb": 3.66, "Ba–Ba": 3.92}, "lowest_mixture_of_other_formulas": [{"formula": "BaGeO3", "space_group": "C2/c", "share_of_atoms": 0.714, "formation_energy_eV_per_atom": -2.502, "structure_is_from": "OQMD"}, {"formula": "PbO", "space_group": "P4/nmm", "share_of_atoms": 0.286, "formation_energy_eV_per_atom": -1.248, "structure_is_from": "the Materials Project"}], "energy_above_that_mixture_meV_per_atom": -3}, "structure": {"cell": {"a": 6.23, "b": 7.69, "c": 10.209}, "sites": [["Ba", "4a", 0.0222, 0.2503, 0.2142], ["Pb", "4a", 0.0688, 0.4508, 0.5909], ["Ge", "4a", 0.0198, 0.958, 0.5902], ["O", "4a", 0.0636, 0.5496, 0.0603], ["O", "4a", 0.0885, 0.7388, 0.5553], ["O", "4a", 0.2, 0.4829, 0.801], ["O", "4a", 0.2434, 0.0482, 0.6662]], "relaxed_in": "r²SCAN", "before_relaxation": {"source": "a calculated one from the Materials Project", "space_group": "P2_12_12_1", "cell": {"a": 6.256, "b": 7.686, "c": 10.24}, "sites": [["Ba", "4a", 0.0236, 0.2495, 0.2134], ["Pb", "4a", 0.0683, 0.449, 0.5912], ["Ge", "4a", 0.0187, 0.9588, 0.5901], ["O", "4a", 0.0652, 0.5508, 0.0601], ["O", "4a", 0.0867, 0.7387, 0.5555], ["O", "4a", 0.1999, 0.4837, 0.8006], ["O", "4a", 0.242, 0.0502, 0.6654]]}}, "notes_on_the_results": {"notes": ["Through its 8 O, Ba shares faces with 2 Ba and 1 Pb, edges with 1 Pb and 2 Ge, and corners with 2 Ba, 1 Pb and 4 Ge. Through its 3 O, Pb shares a face with 1 Ba, an edge with 1 Ba, and corners with 1 Ba and 3 Ge. Through its 4 O, Ge shares edges with 2 Ba, and corners with 4 Ba and 3 Pb.", "The relaxed crystal is itself among the listed phases, one from the Materials Project, and the Materials Project or the COD lists a sample in its space group.", "No moments survive from a start with parallel spins.", "The band gap is indirect, from a point near k = (0.31, 0.44, 0) to a point near k = (0.5, 0.33, 0.48). The least direct gap lies at a point near k = (0.4, 0.42, 0). Here k is in the reciprocal axes of the conventional cell."]}, "run_times": {"relaxation_and_ground_state": ["r²SCAN single point, 2 runs (28 atoms): 29 s (18 k-points) and 59 s (24 k-points, spin-polarised) on 4 vCPUs (AMD EPYC).", "r²SCAN single point (28 atoms, 72 k-points): 24 s on 16 vCPUs (AMD EPYC).", "r²SCAN relaxation (28 atoms, 24 k-points, 5 steps): 20 s on 16 vCPUs (AMD EPYC).", "r²SCAN single point with band energies, 3 runs (28 atoms, 24 k-points): from 18 s (bands at 21 k-points) to 45 s (bands at 59 k-points) on 16 vCPUs (AMD EPYC), summing to 88 s.", "r²SCAN+SOC single point with band energies, 2 runs (28 atoms, 18 k-points): 37 s (bands at 14 k-points) and 49 s (with a search for the band edges over many further k-points) on 16 vCPUs (AMD EPYC).", "Together these used 64 vCPU-minutes."]}}